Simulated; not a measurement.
{"formula": "BaCo4As12", "space_group": "Im-3", "property": "relaxed structure and formation energy", "method": {"name": "r²SCAN", "program": "dft", "known_error": "On magnetic metals in our tests, it missed measured formation enthalpies by 0.08 eV per atom and volumes by 2% on average. Its competing phases and elements may have used any of our builds. Put on one zero, their energies agreed within 0.13 meV per atom in nine of ten, but about one magnetic run in fifty ended in another state."}, "notes": ["A learned potential took the relaxation's first steps, and DFT finished it. No distortion of lower symmetry was looked for, except any that an order of spins or orbitals brings, so the crystal may be unstable against one.", "The hull is built from a list of measured and predicted phases of these elements, in the same method. Most of those were relaxed by a learned potential and then loosely by DFT, which in a few left the potential's cell as it was.", "In our tests the cohesive energies of 22 transition metals missed by 0.4 eV per atom on average, and a compound carries its elements' errors in proportion.", "The states at the Fermi level are averaged over about 0.1 eV.", "The formation energy is relative to bcc Ba, ferromagnetic fcc Co (lower in r²SCAN than its usual form) and black As (not its usual form).", "Our list of phases has no other structure of this formula, so none was compared.", "r²SCAN puts the magnetic metals Cr, Fe and Co too low in energy beside many of their compounds, so one that has been made can seem unstable, most of all where that element is among its competing phases. In our tests, the formation energies of CoSb, Co₂P, Zr₂Co, HfCo₂, FeGe, FeSi and Cr₃Si lay about 0.1 to 0.2 eV per atom above measured ones, but those of Pt's alloys with Cr or Fe (CrPt₃, FePt, FePt₃ and Fe₃Pt) lay about as far below.", "r²SCAN can give a metal moments that are too large, or that the real one lacks, and can choose the wrong order."], "values": {"formation_energy_eV_per_atom": -0.351, "energy_above_hull_meV_per_atom": 58, "cohesive_energy_eV_per_atom": 3.61, "band_gap_eV": 0.0, "states_at_fermi_level_per_eV_per_atom": 0.3, "unenhanced_sommerfeld_coefficient_mJ_per_K2_per_mol_of_atoms": 0.71, "density_g_per_cm3": 7.19, "volume_Å3_per_atom": 17.29, "magnetic_order": "ferromagnetic", "kind_of_order_is_decided_in_this_method": true, "net_moment_μB_per_formula_unit": 2.0, "dimensions_of_bonding": 3, "is_polar": false, "nearest_neighbours_Å": {"Co–As": 2.39, "Ba–As": 3.2}, "neighbours": {"Ba": "12 As at 3.20 Å [distorted BaAs₁₂ icosahedron]", "Co": "6 As at 2.39 Å [CoAs₆ octahedron, angles 83 to 97°]", "As": "2 Co at 2.39 Å, 2 As at 2.52 and 2.59 Å and 1 Ba at 3.20 Å"}, "shortest_distances_of_other_pairs_Å": {"Ba–Co": 3.63}, "lowest_mixture_of_other_formulas": [{"formula": "CoAs3", "space_group": "Im-3", "share_of_atoms": 0.627, "formation_energy_eV_per_atom": -0.285, "structure_is_from": "the Materials Project"}, {"formula": "CoAs2", "space_group": "P2_1/c", "share_of_atoms": 0.235, "formation_energy_eV_per_atom": -0.277, "structure_is_from": "the Materials Project"}, {"formula": "Ba3As4", "space_group": "Fdd2", "share_of_atoms": 0.137, "formation_energy_eV_per_atom": -1.203, "structure_is_by_analogy": true}], "energy_above_that_mixture_meV_per_atom": 58}, "structure": {"cell": {"a": 8.378}, "sites": [["Ba", "2a", 0, 0, 0], ["Co", "8c", 0.25, 0.25, 0.25], ["As", "24g", 0, 0.1545, 0.3494]], "relaxed_in": "r²SCAN", "before_relaxation": {"source": "a guess, made by putting other elements into a known structure and scaling its cell", "space_group": "Im-3", "cell": {"a": 8.45}, "sites": [["Ba", "2a", 0, 0, 0], ["Co", "8c", 0.25, 0.25, 0.25], ["As", "24g", 0, 0.1556, 0.3461]]}}, "notes_on_the_results": {"notes": ["Through its 12 As, Ba shares faces with 8 Co. Through its 6 As, Co shares faces with 2 Ba, and corners with 6 Co (Co–As–Co 122°)."]}, "run_times": {"relaxation_and_ground_state": ["The learned potential PET-OMat, first guess at the structure, which DFT may not use (17 atoms): 5 s on 4 vCPUs (AMD EPYC).", "r²SCAN single point, 4 runs (17 atoms): from 10 s (5×5×5 k-mesh, light settings) to 16 s (108 k-points, spin-polarised, light settings) on 4 vCPUs, summing to 52 s.", "r²SCAN single point, 8 runs (spin-polarised): from 9 s (17 atoms, 6×6×6 k-mesh, light settings) to 98 s (68 atoms, 64 k-points, light settings) on 16 vCPUs (Intel Xeon), summing to 5.5 min.", "r²SCAN relaxation, 2 runs (spin-polarised, 5 steps): 13 s (17 atoms, 5×5×5 k-mesh) and 3.5 min (34 atoms, 250 k-points) on 16 vCPUs (Intel Xeon).", "r²SCAN single point (17 atoms, 5×5×5 k-mesh, spin-polarised, light settings): 95 s on 16 vCPUs (Intel Xeon).", "r²SCAN single point with band energies, 3 runs (17 atoms, 7×7×7 k-mesh, spin-polarised): from 23 s (bands at 19 k-points) to 39 s (bands at 59 k-points) on 16 vCPUs (Intel Xeon), summing to 89 s.", "Together these used 3.4 vCPU-hours."]}}